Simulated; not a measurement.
{"formula": "La4MnOS6", "space_group": "P6_3mc", "property": "refractive index and optical absorption", "method": {"name": "r²SCAN by independent particles, moved to HSE06's gap, without excitons, local fields, phonons or spin–orbit coupling", "program": "dft", "known_error": "We have no test on magnets, and in our tests on 54 other crystals with direct gaps over 1.2 eV, it missed the refractive index measured below the gap by 3% on average."}, "notes": ["In a magnet one shift for all transitions is crude, and those within an ion's own shell, which colour many such crystals, are missing. r²SCAN misplaces the f levels of La, so the transitions from or to them are unreliable.", "The onsets share the error of HSE06's gap. In our tests on eight chalcogenides of divalent manganese, HSE06 missed the measured gap by 0.3 eV on average, and was about 1 eV too narrow in the one oxide.", "The remaining notes are on the crystal's structure and ground state.", "r²SCAN can choose the wrong magnetic order, or give one to a crystal that really has none."], "caution": "The crystal's structure or ground state is in some doubt; see the notes after the results.", "values": {"refractive_index_at_long_wavelengths": 2.46, "electronic_permittivity": 6.07, "refractive_index_at_589_nm": 2.59, "refractive_index_at_589_nm_by_polarisation": {"across c": 2.57, "along c": 2.61}, "birefringence_at_long_wavelengths": 0.027, "birefringence_at_589_nm": 0.037, "abbe_number": 16, "onset_of_direct_absorption_at_1_per_μm_eV": 3.3, "onset_above_band_gap_eV": 0.15, "onset_of_direct_absorption_at_10_per_μm_eV": 4.08, "direct_absorption_at_589_nm_per_μm": 0, "efficiency_of_an_ideal_solar_cell_0.5_μm_thick_by_direct_absorption_percent": 2.1}, "structure": {"cell": {"a": 9.517, "c": 6.855}, "sites": [["La", "2b", "1/3", "2/3", 0], ["La", "6c", 0.1975, 0.8025, 0.4672], ["Mn", "2a", 0, 0, 0.2804], ["O", "2b", "1/3", "2/3", 0.3459], ["S", "6c", 0.1231, 0.8769, 0.0679], ["S", "6c", 0.4693, 0.5307, 0.7453]], "relaxed_in": "r²SCAN", "starting_structure": "a measured one from the Crystallography Open Database"}, "ground_state": {"method": "r²SCAN", "program": "dft", "energy_above_hull_meV_per_atom": 15, "magnetic_order": "antiferromagnetic"}, "notes_on_the_results": {"notes": ["Every transition is moved up by 1.08 eV, which makes the least direct gap 3.30 eV, as in HSE06. The band gap in HSE06 is 3.15 eV, and without phonons nothing is absorbed between the two.", "The transition across r²SCAN's least direct gap, at A, is weak: its Kane energy 2|p|²/m is 0.24 eV, as a mean over polarisations (0.01 across c and 0.69 along c). Several states lie at each end, and the Kane energy is summed over those at one end. The first transition at that point whose mean Kane energy is 1 eV or more lies 1.76 eV higher.", "Some polarisation reaches 1 per μm at 3.30 eV, and at 3.42 eV all of them do, a spread of 0.12 eV. By axis, it is first reached at 3.42 eV across c and 3.30 eV along c.", "Up to 10 eV, the mean ε₂, smoothed, has peaks of 10 at 5.6 eV and 9.2 at 6.7 eV.", "Sunlight (AM1.5G) offers 1.2 mA/cm² above the band gap of 3.15 eV, of which a film 500 nm thick on a mirror, with no reflection at its front, absorbs 0.8 by direct transitions. With only the radiative loss of a perfect absorber with that gap, a film's efficiency would be 2.1%.", "The remaining notes are on the crystal's structure and ground state.", "Without a U, the gap in r²SCAN of a compound with moments on an open d shell can be several times too narrow."]}, "run_times": {"this_property": ["HSE06 single point with band energies (24 atoms, 3×3×3 k-mesh, bands at 5 k-points, spin-polarised): 6.0 min on 16 vCPUs (Intel Xeon).", "r²SCAN single point with independent-particle optics, 2 runs (24 atoms, 96 k-points, spin-polarised): 89 s (1 k-point for the optics, 146 empty bands) and 39 min (207 empty bands) on 16 vCPUs (AMD EPYC).", "Together these used 13 vCPU-hours."]}}